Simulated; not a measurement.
{"formula": "CaIr2Zn5", "space_group": "Immm", "property": "orbital make-up of the electronic states", "method": {"name": "r²SCAN, with Löwdin's projections of the states", "program": "our DFT code", "known_error": "In our tests on 61 crystals, our DFT code and VASP agreed within 0.05 eV on a centre and 1 point on a share nine times in ten, but another choice of orbitals often changes a share by 10 to 60% of itself, and typically moves a centre by 0.1 eV, or by 0.3 for an early metal's d and 0.7 for a metal's p."}, "notes": ["Our DFT code projects the states on free atoms' orbitals, made orthogonal by Löwdin's method, and our own script averages over energy, so counts and shares are approximate.", "A shell's centre is the mean energy of the middle 80% of its filled states, over all its element's atoms, and its marks are the means around their 10% and 90% points. Its count includes its share of the bonds, so a formally empty shell has one too.", "In our tests against measurement (in arXiv:1505.05245 and arXiv:2007.11150), r²SCAN put the d states of Zn and Cd 1.6 to 3.2 eV too high.", "Energies are from the Fermi level, and states are counted down to −12 eV, or −17 for Zn 3d. A shell may have gaps between its marks, so its centre is a mean and needn't be a level. Weight in a distant band can pull a mark far out, and the centre too.", "Densities of states are of both spins, and are converged to about 5%, except beside narrow peaks and in dips. Those at the Fermi level are averaged over about 0.1 eV, so beside a steep edge they take in its tail.", "The empty d shell of Ca is projected on for the shares, and not for the counts.", "The d shell of Ca is wide enough to take in part of the neighbours' states, so its weight at the Fermi level can be too high.", "These states are calculated without spin–orbit coupling, which would split Ir 5d."], "caution": "Some of these results are doubtful; see the notes after them.", "structure": {"cell": {"a": 4.035, "b": 7.45, "c": 9.572}, "sites": [["Ca", "2a", 0, 0, 0], ["Ir", "4j", 0.5, 0, 0.2472], ["Zn", "2d", 0.5, 0, 0.5], ["Zn", "8l", 0, 0.1815, 0.3328]], "relaxed_in": "r²SCAN", "starting_structure": "a calculated one from the Alexandria database"}, "values": {"filled_shells": {"Ir 5d": {"electrons_per_atom": 8.7, "centre_eV": -2.41, "lower_mark_eV": -4.9, "upper_mark_eV": -1.1}, "Zn 3d": {"electrons_per_atom": 10.0, "centre_eV": -7.23, "lower_mark_eV": -7.7, "upper_mark_eV": -6.7}}, "states_at_the_fermi_level_per_eV_per_atom": 0.33, "mean_states_per_eV_per_atom_in_ranges_from_the_fermi_level": {"−1.5 to 0 eV": 0.48, "−0.3 to 0 eV": 0.35, "0 to 0.3 eV": 0.33, "0 to 1.5 eV": 0.39}, "shares_at_the_fermi_level_percent": {"Ir 5d": 30, "Ca 3d": 13, "Zn 3d": 2, "the rest": 56}, "states_at_the_fermi_level_per_eV_per_atom_of_its_element": {"Ca 3d": 0.33, "Ir 5d": 0.39, "Zn 3d": 0.01}}, "ground_state": {"method": "r²SCAN", "program": "our DFT code", "energy_above_hull_meV_per_atom": 108, "magnetic_order": "none"}, "notes_on_the_results": {"notes": ["Within 1.5 eV of the Fermi level the density of states, per eV and atom and averaged over about 0.1 eV, is highest (0.77) at −1.35 eV. Within 1.5 eV of the Fermi level it is lowest (0.32) at +0.10 eV.", "The rest of the states lies in shells that aren't named, such as most elements' outer s, or in no orbital, as between the atoms. At the Fermi level it is so large that the named shells are a poor description. Most metals' empty p shells aren't projected on, so their neighbours' counts and shares take in part of that weight."]}, "run_times": {"this_property": ["Our DFT code, r²SCAN single point with density of states, 2 runs (8 atoms, 10×10×10 k-mesh, 19×19×19 k-mesh for the density of states): 41 to 42 s each on 16 vCPUs (AMD EPYC).", "Of these, the runs added for the analysis of the shells (methods run: r²SCAN) used 11 vCPU-minutes.", "Of these, the runs added for the analysis of the Fermi level (methods run: r²SCAN) used 11 vCPU-minutes.", "A calculation may also rest on runs that weren't added for it."]}}